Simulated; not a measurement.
{"formula": "TiV2O4", "space_group": "Fd-3m", "property": "Raman spectrum", "method": {"name": "harmonic modes at Γ, from force constants by displacements in r²SCAN+U, and Raman tensors by perturbation theory in PBEsol, with Placzek's formula for a powder's areas at 532 nm and 300 K, off resonance", "program": "The DFT code, with our own scripts for the modes, their symmetries and their areas", "known_error": "In our tests on 11 magnets with a gap, ten of them with a U, half of 62 measured Raman lines were met within 1.2%, and nine in ten within 3.8%."}, "notes": ["Strongest means of largest area. Widths aren't calculated, and a narrow line may stand taller.", "At third order the DFT code takes a magnet only in a GGA without a U, whose gap is usually far too narrow, and the response may then be several times too large.", "Only a few kinds of bond are examined in naming a mode's motion, so it may also stretch others.", "The magnetic order has less symmetry than the atoms, and the modes are averaged over its domains, so any splitting that it causes is left out.", "Scattering by magnons is left out.", "The remaining notes are on the crystal's structure and ground state.", "In our tests on oxides, the gap in r²SCAN with a U missed measured ones by 0.5 eV on average, and was about as often too wide as too narrow.", "r²SCAN+U can choose the wrong magnetic order, or give one to a crystal that really has none."], "caution": "Some of these results are doubtful; see the notes after them.", "values": {"lines_allowed_by_symmetry": 5, "strongest_line_cm-1": null, "strongest_line_percent_of_area": null, "strongest_line_efficiency_1e-9_per_cm_per_sr": null, "total_efficiency_1e-9_per_cm_per_sr": null, "lines": [{"frequency_cm-1": 236, "symmetry": "T2g", "area_percent_of_strongest": null, "kinetic_energy_and_motion": "Ti 67%, O 33%; shifts TiO₄ groups"}, {"frequency_cm-1": 358, "symmetry": "Eg", "area_percent_of_strongest": null, "kinetic_energy_and_motion": "O 100%; bends TiO₄ groups"}, {"frequency_cm-1": 448, "symmetry": "T2g", "area_percent_of_strongest": null, "kinetic_energy_and_motion": "O 96%; bends TiO₄ groups"}, {"frequency_cm-1": 655, "symmetry": "T2g", "area_percent_of_strongest": null, "kinetic_energy_and_motion": "O 71%, Ti 29%; stretches Ti–O antisymmetrically"}, {"frequency_cm-1": 696, "symmetry": "A1g", "area_percent_of_strongest": null, "kinetic_energy_and_motion": "O 100%; stretches Ti–O symmetrically"}], "optical_modes_by_where_symmetry_allows_them": {"Raman": "A1g + Eg + 3T2g", "infrared": "4T1u", "neither Raman nor infrared": "2A2u + 2Eu + T1g + 2T2u"}, "mean_electronic_permittivity_in_PBEsol": null}, "structure": {"origin_choice": 2, "cell": {"a": 8.521}, "sites": [["Ti", "8a", 0.125, 0.125, 0.125], ["V", "16d", 0.5, 0.5, 0.5], ["O", "32e", 0.2502, 0.2502, 0.2502]], "relaxed_in": "r²SCAN+U (U = 1.4 eV on Ti and 1 eV on V)", "starting_structure": "a calculated one from the Open Quantum Materials Database"}, "ground_state": {"method": "r²SCAN+U", "program": "dft", "energy_above_hull_meV_per_atom": 0, "magnetic_order": "antiferromagnetic"}, "notes_on_the_results": {"notes": ["The program's own bound on the numerical error of the Raman tensors, in PBEsol, stayed over a quarter of their largest entry on the meshes that were tried. That happens where the bands are light and the gap is narrow, and here the gap on the k-mesh is about 0.2 eV. So the lines' areas, the permittivity and any longitudinal frequency are unsettled, and nothing that rests on them counts as a value.", "By the unsettled areas, the line of largest area, at 696 cm⁻¹ and of symmetry A1g, has an efficiency of 566705 × 10⁻⁹ per cm and steradian, and 87% of the area of all the lines. Together, they have 651659 × 10⁻⁹ per cm and steradian.", "In the vibration at 696 cm⁻¹, with the largest move of an atom taken as 0.1 Å, the first-order changes of length include +0.10 Å for Ti–O (1.85 Å long) and −0.06 Å for V–O (2.13 Å long).", "The Raman tensors hadn't settled with the k-points and the real-space grids. The DFT code bounds their error by 562% of the largest entry, and a strength goes as their square.", "With a least direct gap of only 0.15 eV in PBEsol, the Raman strengths are rough, and in our test a gap of 1.2 eV gave ZnO the wrong strongest line. They grow fast as a gap narrows, so any error in the gap shows in them, and a laser of 2.33 eV that is near the real gap, or above it, gives other strengths, by resonance.", "A separate calculation of its harmonic spectrum, by frozen waves, found no imaginary mode at its own wavevectors.", "The remaining notes are on the crystal's structure and ground state.", "In its magnetic order, a distortion strains the crystal by up to 0.4% and shifts atoms by up to 0.03 Å, which is averaged out in the structure that is given."]}, "run_times": {"this_property": ["r²SCAN+U finite-difference Γ-point phonons with their ground state (28 atoms, 72 k-points, spin-polarised): 20 min on 16 vCPUs (AMD EPYC).", "PBEsol single point (28 atoms, 36 k-points, spin-polarised): 30 s on 4 vCPUs (AMD EPYC).", "PBEsol DFPT Raman tensors and χ⁽²⁾ with their ground state, 2 runs (28 atoms, 800-point k-mesh for the field's response in a reduced basis, spin-polarised): 74 min (100 k-points) and 77 min (48 k-points) on 32 vCPUs (AMD EPYC).", "PBEsol single point (28 atoms, 108 k-points, spin-polarised): 37 s on 4 vCPUs (AMD EPYC).", "PBEsol single point with band energies, 3 runs (28 atoms, 108 k-points, spin-polarised): from 20 s (bands at 12 k-points) to 39 s (bands at 66 k-points) on 16 vCPUs (AMD EPYC), summing to 79 s.", "Together these used 86 vCPU-hours."]}}